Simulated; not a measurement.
{"formula": "MgTi2O4", "space_group": "P1", "property": "refractive index and optical absorption", "method": {"name": "r²SCAN+U by independent particles, moved to HSE06's gap, without excitons, local fields, phonons or spin–orbit coupling", "program": "dft", "known_error": "We have no test on magnets, and in our tests on 54 other crystals with direct gaps over 1.2 eV, it missed the refractive index measured below the gap by 3% on average."}, "notes": ["In a magnet one shift for all transitions is crude, and those within an ion's own shell, which colour many such crystals, are missing.", "HSE06 can hold up moments and open a false gap in a compound that is really a metal, as many with one d electron or a mixed valence are.", "The onsets share the error of HSE06's gap. In our tests on seven magnetic oxides of Ti or V, HSE06's gap was 0.9 to 2.2 eV wider than the measured one.", "The remaining notes are on the crystal's structure and ground state.", "r²SCAN+U can choose the wrong magnetic order, or give one to a crystal that really has none.", "A U can give moments to a compound with one d electron that really has none, as it does the metal SrVO₃, and VO₂, whose ions really pair.", "With a U, an order of the d orbitals can distort a crystal far more than it really does."], "values": {"refractive_index_at_long_wavelengths": 2.15, "electronic_permittivity": 4.64, "refractive_index_at_589_nm": 2.44, "refractive_index_at_589_nm_by_polarisation": {"nearly perpendicular to the ac plane": 2.23, "at 38° from a": 2.48, "at 8° from c": 2.58}, "birefringence_at_long_wavelengths": 0.158, "birefringence_at_589_nm": 0.344, "abbe_number": null, "onset_of_direct_absorption_at_1_per_μm_eV": 2.29, "onset_above_band_gap_eV": 0.22, "onset_of_direct_absorption_at_10_per_μm_eV": 2.51, "direct_absorption_at_589_nm_per_μm": 0, "efficiency_of_an_ideal_solar_cell_0.5_μm_thick_by_direct_absorption_percent": 14.5}, "structure": {"cell": {"a": 5.978, "b": 6.022, "c": 6.052, "alpha": 60.43, "beta": 60.41, "gamma": 89.93}, "sites": [["Mg", "1a", 0, 0, 0], ["Mg", "1a", 0.3772, 0.1293, 0.247], ["Ti", "1a", 0.372, 0.6332, 0.7438], ["Ti", "1a", 0.3775, 0.6328, 0.2515], ["Ti", "1a", 0.7534, 0.2597, 0.4931], ["Ti", "1a", 0.8859, 0.6341, 0.7364], ["O", "1a", 0.1169, 0.8628, 0.2843], ["O", "1a", 0.1356, 0.3965, 0.7301], ["O", "1a", 0.1462, 0.8704, 0.7291], ["O", "1a", 0.1522, 0.3976, 0.2297], ["O", "1a", 0.5986, 0.8616, 0.2626], ["O", "1a", 0.6088, 0.3853, 0.7651], ["O", "1a", 0.6186, 0.8668, 0.7636], ["O", "1a", 0.6399, 0.3967, 0.2085]], "relaxed_in": "r²SCAN+U (U = 1.4 eV on Ti)", "starting_structure": "a calculated one from the Materials Project"}, "ground_state": {"method": "r²SCAN+U", "program": "dft", "energy_above_hull_meV_per_atom": 32, "magnetic_order": "antiferromagnetic"}, "notes_on_the_results": {"notes": ["Every transition is moved up by 0.90 eV, which makes the least direct gap 2.27 eV, as in HSE06. The band gap in HSE06 is 2.07 eV, and without phonons nothing is absorbed between the two.", "The transition across r²SCAN+U's least direct gap is weak: its Kane energy 2|p|²/m is 0.02 eV, as a mean over polarisations. No transition at that point up to 3.0 eV higher has a mean Kane energy of 1 eV.", "Some polarisation reaches 1 per μm at 2.27 eV, and at 2.39 eV all of them do, a spread of 0.11 eV. The first polarisation lies at 14° from c and the last at 31° from a, 84° apart.", "Up to 9 eV, the mean ε₂, smoothed, has a peak of 4.9 at 2.8 eV.", "The mean index rises by 0.6914 from 656 to 486 nm, for an Abbe number of 2.1, which doesn't count, since the crystal absorbs at or near those wavelengths.", "Sunlight (AM1.5G) offers 13.2 mA/cm² above the band gap of 2.07 eV, of which a film 500 nm thick on a mirror, with no reflection at its front, absorbs 9.0 by direct transitions. With only the radiative loss of a perfect absorber with that gap, a film's efficiency would be 14.5%.", "The remaining notes are on the crystal's structure and ground state.", "The crystal's relaxation began in space group R3m with 14 atoms in the primitive cell, and didn't keep that symmetry.", "The crystal lies 32 meV per atom above another structure of this formula, one from the Materials Project in space group P4_1."]}, "run_times": {"this_property": ["HSE06 single point with band energies (28 atoms, 24 k-points, bands at 4 k-points, spin-polarised): 1.8 min on 16 vCPUs (AMD EPYC).", "r²SCAN+U single point with independent-particle optics, 2 runs (28 atoms, 126 k-points, spin-polarised): 2.5 min (1 k-point for the optics, 75 empty bands) and 48 min (113 empty bands) on 16 vCPUs (AMD EPYC).", "Together these used 14 vCPU-hours."]}}